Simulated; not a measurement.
{"formula": "ScSeS", "space_group": "P2_1", "property": "band gap", "method": {"name": "HSE06, without phonons or spin–orbit coupling", "program": "dft", "known_error": "In our tests HSE06 closed several narrow gaps, of up to 0.3 eV, and an optical one of 0.75 eV. A zero can also be false where the real crystal has a lower symmetry."}, "notes": ["The calculation keeps the crystal's symmetry, so it could miss a gap that needs orbitals or charges to order, or atoms to pair."], "caution": "The crystal's structure or ground state is in some doubt; see the notes after the results.", "values": {"band_gap_eV": 0.0}, "structure": {"cell": {"a": 3.865, "b": 5.033, "c": 6.613, "beta": 103.1}, "sites": [["Sc", "2a", 0.2044, 0, 0.3141], ["Se", "2a", 0.423, 0.2972, 0.9784], ["S", "2a", 0.2063, 0.4998, 0.4304]], "relaxed_in": "r²SCAN", "starting_structure": "a calculated one from the Alexandria database"}, "ground_state": {"method": "r²SCAN", "program": "dft", "energy_above_hull_meV_per_atom": 119, "band_gap_eV": 0.0, "magnetic_order": "none"}, "notes_on_the_results": {"notes": ["The valence and conduction bands overlap, by at least 0.14 eV.", "The remaining notes are on the crystal's structure and ground state.", "The ground state's bands, in r²SCAN, touch or overlap only slightly, and that functional can close a real gap."]}, "run_times": {"this_property": ["HSE06 single point with band energies (6 atoms, 112 k-points, bands at 8 k-points): 18 s on 16 vCPUs (AMD EPYC)."]}}